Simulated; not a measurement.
{"formula": "Be2B", "space_group": "Fm-3m", "property": "the elastic constants, and the bulk, shear and Young's moduli", "method": {"name": "small strains, starting from the crystal as relaxed in LDA", "program": "our DFT code", "run_in": "LDA", "as_run": ["Our DFT code strained the relaxed crystal, in LDA."], "in_general": "The cell is strained slightly along each independent direction, its atoms are relaxed, and the elastic constants are read from the stresses, in the ground state's own method and magnetic order. The moduli are Hill's means for a dense polycrystal at 0 K. They say how a perfect crystal gives at first, and nothing of when it yields or breaks. Our DFT code, VASP or ABINIT gives the forces and stresses, and our own scripts fit the constants to them. Outside our DFT code they also relax the atoms, and they correct VASP's stress for its cutoff."}, "notes": ["Our DFT code strained the relaxed crystal, in LDA."], "values": {"bulk_modulus_in_GPa": 157, "shear_modulus_in_GPa": 119, "Young's_modulus_in_GPa": 285}, "structure": {"cell": {"a": 4.506}, "sites": [["Be", "8c", 0.25, 0.25, 0.25], ["B", "4a", 0, 0, 0]], "relaxed_in": "LDA", "starting_structure": "a measured one from the Crystallography Open Database"}, "notes_on_the_results": {"notes": ["Elastic constants in GPa (atoms relaxed under strains of about 2%): C₁₁ = 277, C₁₂ = 96.7, C₄₄ = 143.", "A polycrystal, by Hill's mean: bulk modulus 157 GPa, shear modulus 119 GPa, Young's modulus 285 GPa, Poisson's ratio 0.20."]}, "run_times": {"this_calculation": ["Our DFT code, LDA relaxation in a fixed cell for the elastic constants, 2 runs (3 atoms, 23×23×23 k-mesh, 3 steps): 5 s each on 16 vCPUs (Intel Xeon)."]}}